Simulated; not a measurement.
{"formula": "Sr2La2CoFeO8", "space_group": "Pm", "property": "orbital make-up of the electronic states", "method": {"name": "r²SCAN+U (U = 2.3 eV on Co and 2.5 eV on Fe), with Löwdin's projections of the states", "program": "our DFT code", "known_error": "In our tests on eleven compounds of Cr to Ni, VASP's U, which acts on other orbitals than our DFT code's, gave the d states 1 to 9 points more of the valence edge, in one made the lowest empty state another band's, and moved the d states' centre up by up to 0.4 eV and the anion's p down by up to 0.6 in the five where those were compared, while another choice of orbitals often changes a share by 10 to 60% of itself."}, "notes": ["Our DFT code projects the states on free atoms' orbitals, made orthogonal by Löwdin's method, and our own script averages over energy, so counts and shares are approximate.", "A shell's centre is the mean energy of the middle 80% of its filled states, over all its element's atoms, and its marks are the means around their 10% and 90% points. Its count includes its share of the bonds, so a formally empty shell has one too.", "What a shell has below the lowest energy that is counted, as in the 2s bands of N, O and F, is left out, so its count can be short.", "Energies are from the valence-band top, and states are counted down to −12 eV. A shell may have gaps between its marks, so its centre is a mean and needn't be a level. Weight in a distant band can pull a mark far out, and the centre too.", "The U lowers the filled states of the shell that it acts on and raises the empty ones, so these figures depend on its size.", "The shares of the highest filled and the lowest empty state are means over any states that are degenerate with them. Those within 0.3 eV can differ, since a flatter band nearby can outweigh that state.", "The rest of the states lies in shells that aren't named, such as most elements' outer s, or in no orbital, as between the atoms. Most metals' empty p shells aren't projected on, so their neighbours' counts and shares take in part of that weight.", "The empty d shell of Sr is projected on for the shares, and not for the counts.", "The d shells of Sr and La are wide enough to take in part of the neighbours' states, so their weight in the filled states can be too high.", "The f shell of La is empty in the free atom, so its count is mixed in from other states, and its weight in the filled states depends much on the projection.", "The remaining notes are on the crystal's structure and ground state.", "In our tests on oxides, the gap in r²SCAN with a U missed measured ones by 0.5 eV on average, and was about as often too wide as too narrow.", "r²SCAN+U can choose the wrong magnetic order, or give one to a crystal that really has none.", "With a U, an order of the d orbitals can distort a crystal far more than it really does."], "caution": "The crystal's structure or ground state is in some doubt; see the notes after the results.", "values": {"filled_shells": {"La 5d": {"electrons_per_atom": 1.2, "centre_eV": -3.17, "lower_mark_eV": -5.2, "upper_mark_eV": -1.9}, "La 4f": {"electrons_per_atom": 0.2, "centre_eV": -2.33, "lower_mark_eV": -4.4, "upper_mark_eV": -1.3}, "Co 3d": {"electrons_per_atom": 7.0, "centre_eV": -3.77, "lower_mark_eV": -6.1, "upper_mark_eV": -1.0}, "Fe 3d": {"electrons_per_atom": 5.7, "centre_eV": -6.29, "lower_mark_eV": -7.6, "upper_mark_eV": -2.4}, "O 2p": {"electrons_per_atom": 5.1, "centre_eV": -2.83, "lower_mark_eV": -5.4, "upper_mark_eV": -1.3}}, "shares_within_0.3_eV_of_the_valence_band_top_percent": {"O 2p": 67, "Co 3d": 17, "Fe 3d": 8, "Sr 4d": 1, "La 5d": 1, "La 4f": 1, "the rest": 5}, "shares_within_0.3_eV_of_the_conduction_band_bottom_percent": {"O 2p": 51, "Co 3d": 37, "Fe 3d": 4, "La 4f": 1, "La 5d": 1, "the rest": 7}, "shares_of_the_highest_filled_state_percent": {"O 2p": 67, "Co 3d": 17, "Fe 3d": 8, "Sr 4d": 1, "La 5d": 1, "La 4f": 1, "the rest": 5}, "shares_of_the_lowest_empty_state_percent": {"O 2p": 50, "Co 3d": 34, "Fe 3d": 6, "La 5d": 1, "Sr 4d": 1, "La 4f": 1, "the rest": 9}}, "structure": {"cell": {"a": 5.401, "b": 5.386, "c": 6.97, "beta": 112.72}, "sites": [["Sr", "1a", 0, 0, 0], ["Sr", "1b", 0.209, 0.5, 0.4233], ["La", "1a", 0.6993, 0, 0.4293], ["La", "1b", 0.4928, 0.5, 0.9924], ["Co", "1a", 0.35, 0, 0.7044], ["Fe", "1b", 0.8587, 0.5, 0.72], ["O", "1a", 0.2093, 0, 0.3756], ["O", "1a", 0.5338, 0, 0.0697], ["O", "1b", 0.0218, 0.5, 0.0341], ["O", "1b", 0.6791, 0.5, 0.3655], ["O", "2c", 0.1052, 0.2474, 0.7089], ["O", "2c", 0.6023, 0.25, 0.7163]], "relaxed_in": "r²SCAN+U (U = 2.3 eV on Co and 2.5 eV on Fe)", "starting_structure": "a calculated one from the Materials Project"}, "ground_state": {"method": "r²SCAN+U", "program": "our DFT code", "energy_above_hull_meV_per_atom": 20, "magnetic_order": "antiferromagnetic"}, "notes_on_the_results": {"notes": ["The remaining notes are on the crystal's structure and ground state.", "The crystal's relaxation began in space group Amm2 with 14 atoms in the primitive cell, and didn't keep that symmetry.", "Another structure of this formula, one from the Materials Project in space group Amm2, lies 19 meV per atom below the crystal.", "The electrons with a U may settle in several states, and this is the lowest that a search found in this cell."]}, "run_times": {"this_property": ["Our DFT code, r²SCAN+U single point with density of states, 2 runs (28 atoms, 108 k-points, 550-point k-mesh for the density of states, spin-polarised): 9.7 to 11 min each on 16 vCPUs (AMD EPYC).", "Of these, the runs added for the analysis of the shells (methods run: r²SCAN+U) used 2.6 vCPU-hours.", "Of these, the runs added for the analysis of the band edges (methods run: r²SCAN+U) used 2.9 vCPU-hours.", "A calculation may also rest on runs that weren't added for it."]}}